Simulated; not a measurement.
{"subject": "A step of wet etching: the Si–N bond of SiCl(OH)₂–NHSiH₃, attacked in water by water, helped by NH₃, with 3 further water molecules", "context": "The cluster is a free molecule that stands for one site of nitride with leftover Cl, with no lattice to hold it. The etchant is met in ammonia and the SC-1 clean. Clusters and etchants are crossed systematically, so this needn't be a workable etch, and one step's rate isn't a film's etch rate.", "cluster_smiles": "O[Si:1](O)(Cl)[NH:2][SiH3]", "etchant_smiles": "[OH2:3].N", "numbered_atoms": "1 is the centre, 2 leaves it, and 3 or an atom like it attacks. Protons on N, O, S and halogens are free to move, so the names are of the starting forms.", "total_charge": 0, "method": {"search": "A learned potential (OrbMol-v2), with a correction for the solvent that we fitted to DFT, searched at random for the complexes, intermediates and saddles, with protons passing directly or by way of the other molecules. It kept only paths on which the named etchant breaks the named bond, though a water may bind the centre too, and which leave the cluster's other bonds whole. So an attack by another of the molecules, on another bond or on a capping group may be faster. Most of that search ran on a quicker network that we taught to copy the potential, which then refined the lowest. All structures are closed shells, so no path by way of radicals, or of the solid's own electrons and holes, was searched.", "structures_and_vibrations": "B3LYP-D4 in PySCF, in a C-PCM continuum of water with SMD's radii (but at least 2 Å for metals), then converged the lowest candidates, followed each saddle downhill to both its ends by relaxations in short steps, and gave the vibrations, by differences of its forces. Its basis is def2-SVP on H to F, and def2-TZVP on heavier atoms without the main groups' f functions, with diffuse functions on N, chalcogens and halogens. Every structure, vibration and energy here is from DFT or beyond. ", "energies": "Final energies are single points by PySCF, in the def2-TZVPD basis with density fitting, in SMD's continuum of water at 25 °C, with SMD18's radii for Br and I and at least 2 Å for each metal. Elements past Kr have def2's scalar-relativistic core potentials, and there is no other relativity, no spin–orbit coupling and no counterpoise correction. The second continuum is C-PCM, with 1.2 times the van der Waals radii (1.32 Å for H, and at least 2.4 Å for metals) and no surface tensions. The values in a vacuum are on the same structures. There most ions with two or more negative charges don't bind their last electrons, which only the basis holds in. CCSD(T) is a composite estimate of its basis limit in a vacuum, with ωB97M-V's solvation energy added: Hartree–Fock in quadruple zeta, MP2's correlation extrapolated from triple and quadruple zeta (both by PySCF), and Psi4's DLPNO-CCSD(T) less its local MP2 in triple zeta, with its normal cut-offs, but for a tight one on pairs and looser ones on triples. The bases are jun-cc-pV(n+d)Z for H, B to F and Al to Cl, cc-pwCVnZ for the d block, and aug-cc-pwCVnZ less its highest diffuse shell for the heavier p block, with core potentials from Cu on. The d block's outer cores and the heavier p block's d shells are correlated, and other cores are frozen. On 14 small reactions of ours, the local approximation was 0.014 eV (0.6% of their mean size) from canonical CCSD(T) on average, and at most 0.04 eV (3%), and bound every complex a little too weakly.", "charges_and_bond_orders": "Charges, Wiberg's bond orders (both in intrinsic atomic orbitals) and frontier levels are ωB97M-V's in SMD. Atoms are numbered by their lines in that point's own structure, and angles are in degrees.", "free_energies": "A free energy adds to each method's energy the zero-point and thermal terms of a rigid rotor and harmonic oscillator, with Grimme's free-rotor entropy for soft modes, at 1 mol/L. Each state is the lowest arrangement that was found for it, with no symmetry number or entropy of conformers, so values are for one bond. Changes of conformer and of hydrogen bonds, the moves of protons away from an intermediate's centre or within the reactants' and products' complexes, and a metal's uptake of water are all taken to be fast.", "barriers_and_rates": "The barrier is the largest rise in free energy along the path, from the separate reactants, their complex, or any intermediate that is reached before that rise's top. B3LYP-D4, with estimated thermal terms, judges which minima off the path are so reached. But where such a minimum seemed deep enough to raise the barrier, and its way in lay within about 30 kJ/mol of that top, ωB97M-V at 25 °C settles it for all methods. Every method's barrier is along the path that is lowest by ωB97M-V, which needn't be its own lowest. Rates are Eyring's, with no tunnelling or recrossing. The continuum is that of pure water at 25 °C at every temperature, which is a rough stand-in for a hot or concentrated bath, and its own entropy is counted in the energy. Bringing molecules together costs a gas's entropy here, so a barrier from the separate reactants probably grows too fast with temperature, by roughly 15 kJ/mol in 100 K, and these rates give no reliable activation energy."}, "known_errors": "These calculations missed their check against measurements, in every method. On 31 measured rates of molecules in water, ωB97M-V's barriers are 13 kJ/mol (17%) off on average, which is over a hundredfold in rate. It orders 49 of 53 clearly different pairs of molecules' rates rightly, but its differences are about as far off as the measured ones are large. Against 19 etch rates of Si, Ge and their compounds, each taken as one site's barrier, it's 27 kJ/mol (30%) off, and orders only 16 of 21 clear pairs rightly, so it doesn't predict selectivities. Its 22 activation energies are 30 kJ/mol (51%) too low on average. No molecule tested an oxidation, fluoride's attack on Si, or any bond of Si or Ge but Si–O, and nothing tested HfO₂, ZrO₂, a low-k film or any III–V compound but AlN. For Si–N bonds, ωB97M-V's barriers are 38 kJ/mol (40%) too low on average against six etch rates of silicon nitride, and they wrongly make it faster than silica in dilute HF. Water's own path also runs in such a bath, so a barrier above water's doesn't mean that this etchant slows the step. In our own tests, three new searches in place of the one, with an earlier and less thorough way of following them up, moved 102 barriers by 4 kJ/mol (6%) on average, 13 of them by over 10, and by at most 26. Converging and vibrating the structures again in a triple-zeta basis on every atom moved 21 smaller cases' barriers by 1.2 kJ/mol (1.4%) on average, and by at most 4. The forces leave out the grid's response. Adding it, on a finer grid, moved 34 structures' free energies by 0.3 kJ/mol on average (0.4% of a typical barrier), and by at most 3.", "separate_reactants": {"about": "The zero of every level is the cluster alone at 1 mol/L, and the etchant together with its waters at 1 mol/L, each in the continuum.", "cluster": {"centre": "Si2", "centre's_charge": 1.75, "centre's_neighbours": [{"atoms": "Si2–N5", "group": "NH(Si), which leaves", "length_ang": 1.688, "bond_order": 0.81, "charge": -1.21, "hydrogen_bonds_accepted": 0}, {"atoms": "Si2–O1", "group": "OH", "length_ang": 1.632, "bond_order": 0.75, "charge": -0.9, "hydrogen_bonds_accepted": 0, "angle_from_the_leaving_atom": 106}, {"atoms": "Si2–O3", "group": "OH", "length_ang": 1.631, "bond_order": 0.77, "charge": -0.9, "hydrogen_bonds_accepted": 0, "angle_from_the_leaving_atom": 108}, {"atoms": "Si2–Cl4", "group": "Cl", "length_ang": 2.092, "bond_order": 0.81, "charge": -0.4, "hydrogen_bonds_accepted": 0, "angle_from_the_leaving_atom": 114}], "highest_filled_eV": -10.104, "lowest_empty_eV": 0.615}, "etchant_with_its_waters": {"molecules": "NH₃ + 4 H₂O", "highest_filled_eV": -10.638, "imaginary_modes_counted_as_real_per_cm": ["34i"]}}, "mechanism": "associative: the centre takes a new group, and the bond breaks afterwards", "lowest_path_found": [{"point": "the reactants' complex", "molecules": "Si₂H₅NO₂Cl⁻ + NH₄⁺ + 4 H₂O", "free_energy_at_25_C_kJ_per_mol": {"ωB97M-V": 13.2, "PBE0-D3(BJ)": 4.0, "r²SCAN-D4": 1.0, "LC-ωPBE-D3(BJ)": 13.0, "ωB97M-V in C-PCM": 16.4}, "energy_without_thermal_terms_by_ωB97M-V_kJ_per_mol": -62.8, "centre": "Si2", "centre's_charge": 1.68, "centre's_neighbours": [{"atoms": "Si2–N5", "group": "NH(Si), which leaves", "length_ang": 1.737, "bond_order": 0.71, "charge": -1.2, "hydrogen_bonds_accepted": 1}, {"atoms": "Si2–O1", "group": "O", "length_ang": 1.579, "bond_order": 0.99, "charge": -1.08, "hydrogen_bonds_accepted": 2, "angle_from_the_leaving_atom": 112}, {"atoms": "Si2–O3", "group": "OH", "length_ang": 1.645, "bond_order": 0.74, "charge": -0.94, "hydrogen_bonds_accepted": 0, "angle_from_the_leaving_atom": 108}, {"atoms": "Si2–Cl4", "group": "Cl", "length_ang": 2.124, "bond_order": 0.75, "charge": -0.43, "hydrogen_bonds_accepted": 0, "angle_from_the_leaving_atom": 108}]}, {"point": "saddle 1", "what": "Between the two ends of its descents, Si2–O11 forms, H24 moves from O9 to N8 and H28 moves from O11 to O9.", "unstable_mode_per_cm": "369i", "that_mode_mostly_changes": ["O9–H28", "O11–H28"], "free_energy_at_25_C_kJ_per_mol": {"ωB97M-V": 44.7, "PBE0-D3(BJ)": 43.1, "r²SCAN-D4": 37.6, "LC-ωPBE-D3(BJ)": 42.7, "ωB97M-V in C-PCM": 56.9}, "energy_without_thermal_terms_by_ωB97M-V_kJ_per_mol": -19.1, "centre": "Si2", "centre's_charge": 1.72, "centre's_neighbours": [{"atoms": "Si2–N5", "group": "NH(Si), which leaves", "length_ang": 1.718, "bond_order": 0.78, "charge": -1.18, "hydrogen_bonds_accepted": 0}, {"atoms": "Si2–O1", "group": "OH", "length_ang": 1.679, "bond_order": 0.69, "charge": -0.89, "hydrogen_bonds_accepted": 1, "angle_from_the_leaving_atom": 120}, {"atoms": "Si2–O3", "group": "OH", "length_ang": 1.662, "bond_order": 0.73, "charge": -0.9, "hydrogen_bonds_accepted": 0, "angle_from_the_leaving_atom": 123}, {"atoms": "Si2–Cl4", "group": "Cl", "length_ang": 2.264, "bond_order": 0.58, "charge": -0.51, "hydrogen_bonds_accepted": 0, "angle_from_the_leaving_atom": 92}, {"atoms": "Si2–O11", "group": "OH₂", "length_ang": 1.929, "bond_order": 0.4, "charge": -0.74, "hydrogen_bonds_accepted": 1, "angle_from_the_leaving_atom": 88}], "other_changing_bonds": [{"atoms": "N8–H24", "length_ang": 1.638, "bond_order": 0.2}, {"atoms": "O9–H24", "length_ang": 1.031, "bond_order": 0.66}, {"atoms": "O9–H28", "length_ang": 1.294, "bond_order": 0.35}, {"atoms": "O11–H28", "length_ang": 1.141, "bond_order": 0.49}]}, {"point": "intermediate 1", "what": "an adduct", "molecules": "Si₂H₇NO₃Cl⁻ + NH₄⁺ + 3 H₂O", "free_energy_at_25_C_kJ_per_mol": {"ωB97M-V": 2.4, "PBE0-D3(BJ)": 7.1, "r²SCAN-D4": 2.6, "LC-ωPBE-D3(BJ)": 5.0, "ωB97M-V in C-PCM": 5.5}, "energy_without_thermal_terms_by_ωB97M-V_kJ_per_mol": -73.1, "centre": "Si2", "centre's_charge": 1.77, "centre's_neighbours": [{"atoms": "Si2–N5", "group": "NH(Si), which leaves", "length_ang": 1.717, "bond_order": 0.78, "charge": -1.18, "hydrogen_bonds_accepted": 0}, {"atoms": "Si2–O1", "group": "OH", "length_ang": 1.681, "bond_order": 0.68, "charge": -0.88, "hydrogen_bonds_accepted": 1, "angle_from_the_leaving_atom": 120}, {"atoms": "Si2–O3", "group": "OH", "length_ang": 1.665, "bond_order": 0.72, "charge": -0.91, "hydrogen_bonds_accepted": 0, "angle_from_the_leaving_atom": 122}, {"atoms": "Si2–Cl4", "group": "Cl", "length_ang": 2.556, "bond_order": 0.36, "charge": -0.65, "hydrogen_bonds_accepted": 0, "angle_from_the_leaving_atom": 85}, {"atoms": "Si2–O11", "group": "OH", "length_ang": 1.74, "bond_order": 0.58, "charge": -0.86, "hydrogen_bonds_accepted": 2, "angle_from_the_leaving_atom": 94}]}, {"point": "saddle 2", "what": "Between the two ends of its descents, H26 moves from O10 to N5.", "unstable_mode_per_cm": "986i", "that_mode_mostly_changes": ["O10–H26", "N5–H26"], "free_energy_at_25_C_kJ_per_mol": {"ωB97M-V": 65.0, "PBE0-D3(BJ)": 58.0, "r²SCAN-D4": 45.8, "LC-ωPBE-D3(BJ)": 60.5, "ωB97M-V in C-PCM": 65.4}, "energy_without_thermal_terms_by_ωB97M-V_kJ_per_mol": -10.6, "centre": "Si2", "centre's_charge": 1.69, "centre's_neighbours": [{"atoms": "Si2–N5", "group": "NH₂(Si), which leaves", "length_ang": 1.901, "bond_order": 0.52, "charge": -1.04, "hydrogen_bonds_accepted": 0}, {"atoms": "Si2–O1", "group": "OH", "length_ang": 1.666, "bond_order": 0.73, "charge": -0.93, "hydrogen_bonds_accepted": 0, "angle_from_the_leaving_atom": 93}, {"atoms": "Si2–O3", "group": "OH", "length_ang": 1.684, "bond_order": 0.68, "charge": -0.9, "hydrogen_bonds_accepted": 0, "angle_from_the_leaving_atom": 85}, {"atoms": "Si2–Cl4", "group": "Cl", "length_ang": 2.193, "bond_order": 0.68, "charge": -0.47, "hydrogen_bonds_accepted": 0, "angle_from_the_leaving_atom": 90}, {"atoms": "Si2–O9", "group": "OH", "length_ang": 1.748, "bond_order": 0.59, "charge": -0.9, "hydrogen_bonds_accepted": 1, "angle_from_the_leaving_atom": 174}], "other_changing_bonds": [{"atoms": "N5–H26", "length_ang": 1.253, "bond_order": 0.47}, {"atoms": "O10–H26", "length_ang": 1.273, "bond_order": 0.38}]}, {"point": "intermediate 2", "what": "an adduct", "molecules": "Si₂H₈NO₃Cl + NH₃ + 3 H₂O", "free_energy_at_25_C_kJ_per_mol": {"ωB97M-V": -6.5, "PBE0-D3(BJ)": -4.7, "r²SCAN-D4": -11.3, "LC-ωPBE-D3(BJ)": -5.4, "ωB97M-V in C-PCM": -7.3}, "energy_without_thermal_terms_by_ωB97M-V_kJ_per_mol": -73.0, "centre": "Si2", "centre's_charge": 1.76, "centre's_neighbours": [{"atoms": "Si2–N5", "group": "NH₂(Si), which leaves", "length_ang": 1.908, "bond_order": 0.47, "charge": -0.95, "hydrogen_bonds_accepted": 0}, {"atoms": "Si2–O1", "group": "OH", "length_ang": 1.629, "bond_order": 0.77, "charge": -0.91, "hydrogen_bonds_accepted": 1, "angle_from_the_leaving_atom": 92}, {"atoms": "Si2–O3", "group": "OH", "length_ang": 1.654, "bond_order": 0.74, "charge": -0.91, "hydrogen_bonds_accepted": 0, "angle_from_the_leaving_atom": 91}, {"atoms": "Si2–Cl4", "group": "Cl", "length_ang": 2.459, "bond_order": 0.46, "charge": -0.63, "hydrogen_bonds_accepted": 0, "angle_from_the_leaving_atom": 176}, {"atoms": "Si2–O7", "group": "OH", "length_ang": 1.662, "bond_order": 0.71, "charge": -0.88, "hydrogen_bonds_accepted": 1, "angle_from_the_leaving_atom": 91}], "imaginary_modes_counted_as_real_per_cm": ["31i"]}, {"point": "saddle 3", "what": "Between the two ends of its descents, Si2–N5 breaks and H13 moves from O3 to N8.", "unstable_mode_per_cm": "175i", "that_mode_mostly_changes": ["Si2–N5"], "free_energy_at_25_C_kJ_per_mol": {"ωB97M-V": 13.7, "PBE0-D3(BJ)": 16.0, "r²SCAN-D4": 7.5, "LC-ωPBE-D3(BJ)": 17.4, "ωB97M-V in C-PCM": 14.1}, "energy_without_thermal_terms_by_ωB97M-V_kJ_per_mol": -49.1, "centre": "Si2", "centre's_charge": 1.75, "centre's_neighbours": [{"atoms": "Si2–N5", "group": "NH₂(Si), which leaves", "length_ang": 2.476, "bond_order": 0.19, "charge": -0.98, "hydrogen_bonds_accepted": 0}, {"atoms": "Si2–O1", "group": "OH", "length_ang": 1.658, "bond_order": 0.71, "charge": -0.88, "hydrogen_bonds_accepted": 1, "angle_from_the_leaving_atom": 79}, {"atoms": "Si2–O3", "group": "OH", "length_ang": 1.622, "bond_order": 0.78, "charge": -0.92, "hydrogen_bonds_accepted": 1, "angle_from_the_leaving_atom": 81}, {"atoms": "Si2–Cl4", "group": "Cl", "length_ang": 2.183, "bond_order": 0.7, "charge": -0.48, "hydrogen_bonds_accepted": 0, "angle_from_the_leaving_atom": 175}, {"atoms": "Si2–O10", "group": "OH", "length_ang": 1.628, "bond_order": 0.78, "charge": -0.93, "hydrogen_bonds_accepted": 0, "angle_from_the_leaving_atom": 84}], "other_changing_bonds": [{"atoms": "O3–H13", "length_ang": 1.054, "bond_order": 0.6}, {"atoms": "N8–H13", "length_ang": 1.546, "bond_order": 0.24}]}, {"point": "the products' complex", "molecules": "SiH₂O₃Cl⁻ + SiH₅N + NH₄⁺ + 3 H₂O", "free_energy_at_25_C_kJ_per_mol": {"ωB97M-V": -21.5, "PBE0-D3(BJ)": -30.7, "r²SCAN-D4": -37.7, "LC-ωPBE-D3(BJ)": -24.2, "ωB97M-V in C-PCM": -17.2}, "energy_without_thermal_terms_by_ωB97M-V_kJ_per_mol": -90.6, "centre": "Si2", "centre's_charge": 1.74, "centre's_neighbours": [{"atoms": "Si2–N5", "group": "NH₂(Si), which leaves", "length_ang": 3.698, "bond_order": 0, "charge": -1.0, "hydrogen_bonds_accepted": 1}, {"atoms": "Si2–O1", "group": "OH", "length_ang": 1.631, "bond_order": 0.77, "charge": -0.94, "hydrogen_bonds_accepted": 0}, {"atoms": "Si2–O3", "group": "OH", "length_ang": 1.634, "bond_order": 0.76, "charge": -0.94, "hydrogen_bonds_accepted": 0}, {"atoms": "Si2–Cl4", "group": "Cl", "length_ang": 2.135, "bond_order": 0.73, "charge": -0.46, "hydrogen_bonds_accepted": 0}, {"atoms": "Si2–O9", "group": "O", "length_ang": 1.588, "bond_order": 0.92, "charge": -1.04, "hydrogen_bonds_accepted": 3}], "imaginary_modes_counted_as_real_per_cm": ["54i"]}], "barrier": {"at_25_C_kJ_per_mol": {"ωB97M-V": 65.0, "PBE0-D3(BJ)": 58.0, "r²SCAN-D4": 45.8, "LC-ωPBE-D3(BJ)": 60.5, "ωB97M-V in C-PCM": 65.4}, "range_over_the_methods_kJ_per_mol": 19.6, "that_range_as_percent_of_ωB97M-V's_barrier": 30, "by_ωB97M-V_it_runs": "from the separate reactants to saddle 2", "its_parts_by_ωB97M-V_kJ_per_mol": {"energy_in_a_vacuum": -6.4, "the_continuum": -4.2, "zero_point_energy": 11.6, "thermal_enthalpy": -7.5, "minus_T_times_entropy": 71.5}, "the_same_rise_by_the_structures'_B3LYP-D4_kJ_per_mol": 70.7}, "rates": [{"celsius": 25, "barrier_by_ωB97M-V_kJ_per_mol": 65.0, "log10_of_the_rate_per_second_with_1_mol_per_L_of_etchant": {"ωB97M-V": 1.4, "PBE0-D3(BJ)": 2.6, "r²SCAN-D4": 4.8, "LC-ωPBE-D3(BJ)": 2.2, "ωB97M-V in C-PCM": 1.3}, "log10_of_the_dilute_rate_constant_from_the_separate_reactants_by_ωB97M-V_L_per_mol_s": 1.4}, {"celsius": 80, "barrier_by_ωB97M-V_kJ_per_mol": 78.0, "log10_of_the_rate_per_second_with_1_mol_per_L_of_etchant": {"ωB97M-V": 1.3, "PBE0-D3(BJ)": 2.4, "r²SCAN-D4": 4.2, "LC-ωPBE-D3(BJ)": 2.0, "ωB97M-V in C-PCM": 1.3}}], "net_reaction": {"about": "That bond's reaction with the neutral reagent, between separate molecules in the continuum with no explicit water, each at 1 mol/L but for water, which is pure. Against eight measured equilibria, ωB97M-V's net reactions are 28 kJ/mol (109%) too favourable for the four in which HF replaces a borate's OH, and 6 (47%) off on average for the rest.", "smiles": "O + O[Si](O)(Cl)N[SiH3] >> N[SiH3] + O[Si](O)(O)Cl", "free_energy_at_25_C_kJ_per_mol": {"ωB97M-V": -34.1, "PBE0-D3(BJ)": -31.5, "r²SCAN-D4": -37.3, "LC-ωPBE-D3(BJ)": -29.9, "CCSD(T)": -32.8, "ωB97M-V in C-PCM": -38.2}, "energy_without_thermal_terms_by_ωB97M-V_kJ_per_mol": -19.5}, "other_saddles_or_held_points": {"about": "These are the structures' own B3LYP-D4 energies, with no thermal terms, above the reactants' complex. None is on the paths above.", "list": [{"between": ["the products' complex", "an adduct"], "is_a_saddle": true, "energy_kJ_per_mol": 34.0, "changing_bonds_ang": ["Si–Cl 2.29", "Si–N 2.21"]}, {"between": ["intermediate 2", "a side reaction's product"], "is_a_saddle": true, "energy_kJ_per_mol": 39.0, "changing_bonds_ang": ["Si–Cl 2.37", "O–H 1.26", "N–H 1.24"]}, {"between": ["intermediate 2", "an adduct"], "is_a_saddle": true, "energy_kJ_per_mol": 40.7, "changing_bonds_ang": ["O–H 1.18", "N–H 1.32"]}, {"between": ["an adduct", "a side reaction's product"], "is_a_saddle": true, "energy_kJ_per_mol": 57.9, "changing_bonds_ang": ["O–H 1.18", "Si–Cl 2.37", "N–H 1.33", "O–H 1.55", "O–H 1.02"]}, {"between": ["the reactants' complex", "a side reaction's product"], "is_a_saddle": true, "energy_kJ_per_mol": 73.7, "changing_bonds_ang": ["Si–Cl 2.31", "Si–O 1.91", "N–H 1.42", "O–H 1.12", "O–H 1.25", "O–H 1.18"]}, {"between": ["intermediate 1", "an adduct"], "is_a_saddle": true, "energy_kJ_per_mol": 95.7, "changing_bonds_ang": ["N–H 1.20", "O–H 1.33"]}, {"between": ["the reactants' complex", "an adduct"], "is_a_saddle": true, "energy_kJ_per_mol": 97.4, "changing_bonds_ang": ["Si–O 2.36"]}]}, "starts_in_the_search": 9217, "series": ["Si(OH)₂R–NHSiH₃, in which what changes is the group R on the centre", "SiCl(OH)₂–NHSiH₃ with each etchant"], "structures_ang": {"the separate cluster": ["O 1.765 0.213 0.268", "Si 0.550 0.442 -0.798", "O 0.817 -0.125 -2.304", "Cl 0.283 2.509 -0.977", "N -0.790 -0.360 -0.156", "Si -1.158 -0.735 1.505", "H 2.536 0.800 0.277", "H 1.335 0.393 -2.939", "H -1.511 -0.622 -0.831", "H -2.620 -0.955 1.602", "H -0.752 0.394 2.377", "H -0.455 -1.956 1.975"], "the reactants' complex": ["O -0.820 1.726 0.129", "Si 0.627 1.646 0.755", "O 1.891 1.661 -0.298", "Cl 1.032 3.383 1.907", "N 0.825 0.265 1.791", "Si 2.276 -0.267 2.598", "O 1.629 -0.381 -2.103", "N -1.131 0.574 -2.279", "O -2.243 -1.686 -0.866", "O 0.452 -1.919 -0.216", "O -2.719 0.151 1.057", "H -1.598 1.133 -2.998", "H 1.890 0.943 -0.982", "H -0.025 0.052 2.321", "H 3.354 -0.431 1.594", "H 1.990 -1.570 3.247", "H 2.755 0.680 3.640", "H 2.395 -0.773 -2.547", "H 1.277 -1.074 -1.483", "H -0.186 0.303 -2.594", "H -1.034 1.114 -1.360", "H -1.672 -0.285 -2.082", "H -2.871 -2.423 -0.892", "H -2.547 -1.084 -0.134", "H 0.529 -1.243 0.493", "H -0.506 -1.928 -0.446", "H -3.557 0.635 1.013", "H -2.018 0.798 0.736"], "saddle 1": ["O -2.258 -0.598 1.399", "Si -0.606 -0.724 1.668", "O -0.070 -0.464 3.220", "Cl -0.867 -2.929 2.109", "N 0.453 -1.045 0.354", "Si 0.864 -2.495 -0.497", "O 2.401 1.872 1.219", "N 1.310 1.402 -2.335", "O -0.981 1.731 -1.009", "O -2.658 -0.424 -1.432", "O -0.385 1.152 1.279", "H -2.608 0.306 1.425", "H 0.269 0.424 3.407", "H 0.860 -0.217 -0.079", "H 1.679 -2.042 -1.658", "H 1.689 -3.449 0.283", "H -0.312 -3.225 -1.032", "H 2.831 1.014 1.087", "H 1.448 1.656 1.260", "H 1.407 1.975 -3.176", "H 2.093 1.642 -1.720", "H 1.452 0.430 -2.622", "H -1.588 1.001 -1.291", "H -0.114 1.608 -1.553", "H -2.232 -1.144 -1.924", "H -2.592 -0.691 -0.491", "H -0.808 1.776 1.892", "H -0.676 1.458 0.219"], "intermediate 1": ["O -1.340 0.737 1.578", "Si 0.090 -0.147 1.614", "O 0.656 -0.478 3.144", "Cl -1.517 -2.071 2.114", "N 0.558 -1.076 0.248", "Si 0.209 -2.658 -0.357", "O -3.071 -0.301 -0.282", "N -1.321 0.491 -2.339", "O 0.640 2.193 -1.268", "O 3.753 0.735 0.334", "O 1.163 1.168 1.228", "H -1.196 1.661 1.319", "H 1.453 0.027 3.368", "H 1.281 -0.607 -0.299", "H 1.102 -2.787 -1.547", "H 0.554 -3.776 0.552", "H -1.175 -2.846 -0.855", "H -3.007 -1.255 -0.115", "H -2.537 0.087 0.453", "H -1.851 0.996 -3.057", "H -0.853 -0.306 -2.781", "H -1.980 0.147 -1.597", "H 0.327 3.104 -1.169", "H -0.602 1.132 -1.921", "H 2.836 0.891 0.656", "H 3.777 1.154 -0.539", "H 1.203 1.894 1.867", "H 0.850 1.890 -0.351"], "saddle 2": ["O 0.138 1.273 1.291", "Si 0.267 1.455 -0.360", "O 0.814 0.308 -1.465", "Cl -0.455 3.410 -1.043", "N -1.448 0.701 -0.685", "Si -1.954 0.403 -2.354", "O 3.128 -0.063 1.017", "N 1.291 -2.213 0.499", "O 1.899 2.063 -0.215", "O -1.309 -1.508 0.527", "O -2.002 -0.032 2.594", "H -0.674 0.903 1.698", "H 1.459 -2.955 1.185", "H -2.168 1.232 -0.187", "H -3.428 0.573 -2.417", "H -1.622 -0.993 -2.717", "H -1.329 1.331 -3.321", "H -1.646 -0.383 3.423", "H 2.773 0.753 0.580", "H 1.921 -1.406 0.708", "H 0.254 -1.932 0.515", "H 1.524 -2.574 -0.432", "H 1.982 2.837 0.359", "H 3.965 -0.246 0.565", "H -1.897 -2.166 0.129", "H -1.414 -0.417 -0.119", "H -1.822 -0.737 1.906", "H 1.754 0.383 -1.681"], "intermediate 2": ["O 0.768 -0.745 0.115", "Si 0.400 0.738 0.682", "O -0.493 0.902 2.064", "Cl 2.416 0.788 2.088", "N -1.185 0.819 -0.377", "Si -1.053 0.255 -2.093", "O 0.996 2.091 -0.077", "N 3.047 -2.013 0.213", "O -0.960 -2.810 0.663", "O -0.325 3.752 -1.884", "O -3.083 -1.069 0.673", "H 1.704 -1.205 0.193", "H 0.038 0.938 2.874", "H -1.564 1.774 -0.344", "H -2.131 0.928 -2.848", "H -1.262 -1.204 -2.080", "H 0.271 0.620 -2.626", "H -1.913 0.227 0.084", "H 1.858 2.391 0.250", "H 3.073 -2.824 -0.410", "H 3.244 -2.352 1.157", "H 3.829 -1.408 -0.048", "H -0.717 -3.156 1.535", "H -0.300 -2.099 0.477", "H 0.177 3.224 -1.226", "H -1.091 4.083 -1.392", "H -3.353 -0.874 1.583", "H -2.391 -1.771 0.753"], "saddle 3": ["O 1.855 -0.598 -1.239", "Si 0.951 0.626 -0.580", "O -0.665 0.568 -0.702", "Cl 1.417 2.125 -2.097", "N 0.525 -1.204 1.032", "Si -0.630 -2.380 0.431", "O 3.375 -2.514 0.094", "N -2.008 1.584 -2.681", "O 0.164 1.330 2.994", "O 1.601 1.379 0.708", "O -2.138 1.169 1.537", "H 2.280 -0.386 -2.084", "H -1.176 0.994 -1.519", "H 1.456 -1.592 1.210", "H -0.508 -3.683 1.139", "H -0.389 -2.622 -1.009", "H -1.993 -1.851 0.649", "H 0.223 -0.755 1.900", "H 3.013 -3.371 -0.177", "H -2.994 1.313 -2.658", "H -1.637 1.285 -3.587", "H -1.978 2.606 -2.674", "H 0.243 2.149 3.505", "H -0.737 1.357 2.582", "H -1.659 0.956 0.698", "H 1.121 1.350 1.579", "H 2.861 -1.855 -0.422", "H -2.572 2.019 1.370"], "the products' complex": ["O 1.162 -0.140 -2.146", "Si 1.391 0.364 -0.611", "O 2.532 1.528 -0.725", "Cl 2.305 -1.268 0.418", "N -1.087 -1.677 -2.448", "Si -1.012 -3.195 -1.596", "O 0.140 2.808 1.891", "N -0.790 -0.817 2.160", "O 0.084 0.742 0.208", "O -2.394 0.554 -0.804", "O 2.823 3.057 1.493", "H 0.369 -0.742 -2.297", "H 2.695 2.093 0.076", "H -1.265 -1.741 -3.453", "H -0.782 -2.890 -0.165", "H -2.245 -4.022 -1.708", "H 0.122 -3.981 -2.139", "H 0.083 2.030 1.264", "H -0.105 2.452 2.758", "H -1.707 -0.483 2.474", "H -0.142 -0.806 2.955", "H -0.886 -1.782 1.823", "H -1.465 0.676 -0.466", "H -0.418 -0.189 1.364", "H -2.587 1.361 -1.302", "H -1.728 -0.981 -2.045", "H 1.861 3.072 1.736", "H 3.049 3.977 1.286"]}, "run_times": ["search by a learned potential (OrbMol-v2) plus a model of solvation (28 atoms): 580 s on 32 vCPUs (AMD EPYC).", "convergence of saddles, with the descents to their ends, by B3LYP-D4 in C-PCM water, in PySCF, 9 runs (28 atoms): 529 to 2,197 s each on 8 vCPUs (AMD EPYC).", "relaxation of the lowest candidates by B3LYP-D4 in C-PCM water, in PySCF, 4 runs (28 atoms): 385 to 594 s each on 8 vCPUs (AMD EPYC).", "vibrations by B3LYP-D4 in C-PCM water, in PySCF, 7 runs (28 atoms): 472 to 810 s each on 32 vCPUs (AMD EPYC).", "def2-TZVPD single points in PySCF, in four functionals in SMD water, and in ωB97M-V also in C-PCM and a vacuum, 14 runs (3 to 28 atoms): 18 to 2,002 s each on 4 vCPUs (AMD EPYC, Intel Xeon).", "search by a learned potential (OrbMol-v2) plus a model of solvation, 2 runs (12 to 16 atoms): 106 to 433 s each on 16 vCPUs (AMD EPYC).", "relaxation of the lowest candidates by B3LYP-D4 in C-PCM water, in PySCF, 5 runs (3 to 16 atoms): 17 to 201 s each on 4 vCPUs (AMD EPYC).", "vibrations by B3LYP-D4 in C-PCM water, in PySCF, 5 runs (3 to 16 atoms): 7 to 288 s each on 4 vCPUs (AMD EPYC, Intel Xeon).", "search by a learned potential (OrbMol-v2) plus a model of solvation, 3 runs (3 to 8 atoms): 10 to 157 s each on 4 vCPUs (AMD EPYC, Intel Xeon)."]}